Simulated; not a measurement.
{"formula": "CaIrSi3", "space_group": "I4mm", "property": "surface energy and work function", "of": {"face": "(1 0 1)", "terminations": ["half a plane of Ca, with Si at 0.93 Å beneath it as cut", "half a plane of Ca, with Si at 1.00 Å beneath it as cut"]}, "method": {"name": "r²SCAN on a slab", "program": "dft", "known_error": "In our r²SCAN tests, work functions were 0.2 eV too low on average and up to 0.7 (37 faces of 16 crystals), and five elements' mean surface energies within 21% of measurement; compounds' are untested."}, "notes": ["The surface stress is rough: in our test on one face of a metal, it went from 0.8 to 1.9 N/m with the mesh and the thickness.", "The cut leaves half of one plane on each side, and a face that ends in a whole plane can have very different values.", "The cut breaks 26.7 Ca–Si (3.09 to 3.31 Å), 8.9 Ca–Ir (3.30 Å), 4.5 Ir–Si (2.37 Å) and 4.5 Si–Si (2.57 Å) bonds per nm², for the two new faces together.", "The slab's two sides differ, so its energy and stress are their means, and any pair of numbers is in the order of the terminations.", "The slab is bare and stoichiometric. A learned potential (PET-OMat) chose its cut and starting positions, from which r²SCAN relaxed it, with its middle held. A reconstruction may have been missed, and no other thickness was tried.", "The values leave out spin–orbit coupling."], "values": {"mean_surface_energy_J_per_m2": 1.25, "work_function_eV": [3.27, 2.9], "mean_tensile_surface_stress_averaged_over_directions_N_per_m": 1.4, "outer_atoms_move_out_from_slab_middle_A": [{"Ca": -0.24}, {"Ca": -0.3}]}, "structure": {"cell": {"a": 4.184, "c": 9.884}, "sites": [["Ca", "2a", 0, 0, 0], ["Ir", "2a", 0, 0, 0.3523], ["Si", "2a", 0, 0, 0.5901], ["Si", "4b", 0, 0.5, 0.2405]], "relaxed_in": "r²SCAN", "starting_structure": "a calculated one from the Materials Project", "slab": {"atoms": 40, "thickness_A": 15.4, "surface_cell": {"a": 5.76, "b": 8.26, "gamma": 109.2}}}, "ground_state": {"method": "r²SCAN", "program": "dft", "energy_above_hull_meV_per_atom": 0, "magnetic_order": "none"}, "notes_on_the_results": {"notes": ["Another cut of this face gives 1.21 J/m², as the mean of its two sides."]}, "run_times": {"this_property": ["The learned potential PET-OMat, first guess at the structure, which DFT may not use (5 atoms): 8 s on 4 vCPUs (AMD EPYC).", "The learned potential PET-OMat, screening and relaxations of candidate slabs, 3 runs (at most 112 atoms): from 39 s (1 face) to 2.5 min (12 faces) on 16 vCPUs (AMD EPYC), summing to 4.1 min.", "r²SCAN relaxation in a fixed cell, 5 runs (cell with vacuum): from 8 s (15 atoms, 81 k-points, 4 steps) to 1.9 min (40 atoms, 35 k-points, 4 steps) on 16 vCPUs (AMD EPYC), summing to 4.3 min.", "r²SCAN single point, 7 runs: from 25 s (5 atoms, 2,418 k-points) to 2.5 min (40 atoms, 70 k-points, cell with vacuum) on 16 vCPUs, summing to 6.5 min.", "r²SCAN single point, 3 runs: from 25 s (15 atoms, 169 k-points, cell with vacuum) to 55 s (5 atoms, 2,873 k-points) on 4 vCPUs (AMD EPYC), summing to 2.0 min.", "Together these used 4.1 vCPU-hours.", "These runs were for 5 cuts of its faces together."]}}